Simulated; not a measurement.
{"formula": "Cs2BaUSe4", "space_group": "P2/m", "property": "magnetic ground state among collinear orders", "method": {"name": "r²SCAN+rVV10", "program": "dft", "known_error": "On compounds of Ce, Yb and the actinides in our tests, it told rightly whether a magnet has a net moment or is an antiferromagnet in 29 of 41, and gave moments to 30 of 43 that have no magnetic order. Its competing phases and elements may have used any of our builds. Put on one zero, their energies agreed within 0.13 meV per atom in nine of ten, but about one magnetic run in fifty ended in another state."}, "notes": ["The moments are spins alone, and a site's is that within a sphere whose radius is about 0.4 of its atom's shortest bond.", "A label such as Se1 counts that element's sites, in the structure's order.", "The values with spin–orbit coupling rest on a further run, with no atom moved and the spins started along c. All the others leave it out. A small change in an actinide's spin doesn't show that the coupling matters little.", "A partly filled 5f shell has several states in r²SCAN, and a calculation can end in one that is up to 0.1 eV per atom above the lowest, with another gap and another ranking of the magnetic orders.", "The moments on uranium are the spins alone, without the orbital moment, which opposes the spin and is usually as large or larger. The real moments on uranium, and their order, may be quite different, or they may vanish.", "r²SCAN puts the filled 5f levels of uranium too high and the empty ones too low, so the real gap may be much wider than r²SCAN's."], "caution": "Some of these results are doubtful; see the notes after them.", "structure": {"cell": {"a": 7.911, "b": 4.467, "c": 8.66, "beta": 107.17}, "sites": [["Cs", "1a", 0, 0, 0], ["Cs", "1e", 0.5, 0.5, 0], ["Ba", "1f", 0, 0.5, 0.5], ["U", "1g", 0.5, 0, 0.5], ["Se", "2m", 0.2726, 0, 0.6945], ["Se", "2n", 0.2969, 0.5, 0.3114]], "relaxed_in": "r²SCAN+rVV10", "starting_structure": "a calculated one from the Alexandria database"}, "values": {"magnetic_order": "ferromagnetic", "kind_of_order_is_decided_in_this_method": false, "net_moment_μB_per_formula_unit": 2.0, "magnetisation_T": 0.08, "site_moments_μB": {"U": 2.02, "Se1": -0.05, "Se2": -0.04}, "with_spin_orbit": {"sizes_of_spin_moments_μB": {"U": 1.89}, "net_spin_moment_μB_per_formula_unit": 1.91}, "without_it_on_the_same_k_points": {"sizes_of_spin_moments_μB": {"U": 2.02}, "net_spin_moment_μB_per_formula_unit": 2.0}, "list_of_orders": [{"order": "spins opposed in none of the U–U pairs at 4.47 Å, none at 7.91 Å and all at 8.66 Å", "energy_meV_per_magnetic_atom": -0.1}, {"order": "spins opposed in none of the U–U pairs at 4.47 Å, none at 7.91 Å and half at 8.66 Å", "energy_meV_per_magnetic_atom": -0.1}, {"order": "parallel spins", "energy_meV_per_magnetic_atom": 0}, {"order": "spins opposed in none of the U–U pairs at 4.47 Å, half at 7.91 Å and all at 8.66 Å", "energy_meV_per_magnetic_atom": 0.0}, {"order": "spins opposed in all of the U–U pairs at 4.47 Å, none at 7.91 Å and all at 8.66 Å", "energy_meV_per_magnetic_atom": 9.5}]}, "ground_state": {"method": "r²SCAN+rVV10", "program": "dft", "energy_above_hull_meV_per_atom": 0}, "notes_on_the_results": {"notes": ["By their coarse meshes of k-points, the list's energies can be several meV off.", "The magnetic order is undecided, since the lowest states are too close to rank with confidence. One of them has opposed spins and no net moment, and the values are for another.", "No state is clearly lower than this one, of those found from 13 collinear starts. The list's distances and energies, per U, are from rougher runs with fewer k-points, on the structure relaxed from parallel spins. With the full k-points, and relaxed only where that promised a gain, the best other state lies 0.1 meV per U lower. That is so slight that parallel spins are shown by convention. In the rougher runs, an opposed order at +0.1 meV per U has a gap in r²SCAN+rVV10 that is 0.09 eV wider than parallel spins'. The list leaves out further states, from 0.0 up."]}}